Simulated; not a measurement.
{"formula": "Ni3Cu2Ge", "space_group": "Cmmm", "property": "Bader charges", "method": {"name": "r²SCAN, with Bader's analysis of the density", "program": "our DFT code", "known_error": "In our tests on over 100 crystals, our DFT code's and VASP's mean charges of an element differed by 0.01 e in the median, and by about 0.3 e at most, in perchlorates, where our DFT code's match a calculation with all the electrons."}, "notes": ["A Bader charge is not an oxidation state: in a salt it's usually smaller, and in an alloy it also counts how the atoms share the space.", "Our own script averages the atoms' charges, and gives any maximum of the density on a bond between two like atoms of a non-metal or metalloid to those atoms.", "Electrons between the atoms, as in an electride, count as an atom's unless the density has a maximum there."], "structure": {"cell": {"a": 3.696, "b": 10.877, "c": 3.345}, "sites": [["Ni", "2a", 0, 0, 0], ["Ni", "4i", 0, 0.3371, 0], ["Cu", "4j", 0, 0.1712, 0.5], ["Ge", "2c", 0.5, 0, 0.5]], "relaxed_in": "r²SCAN", "starting_structure": "a calculated one from the Alexandria database"}, "values": {"mean_charges_e": {"Ni": -0.08, "Cu": 0.04, "Ge": 0.16}, "mean_basin_volumes_Å3": {"Ni": 11.0, "Cu": 10.7, "Ge": 12.7}}, "ground_state": {"method": "r²SCAN", "program": "our DFT code", "energy_above_hull_meV_per_atom": 58, "magnetic_order": "none"}, "run_times": {"this_property": ["Our DFT code, r²SCAN single point with Bader charges (6 atoms, 1,350 k-points): 38 s on 4 vCPUs (AMD EPYC)."]}}